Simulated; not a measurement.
{"formula": "C8H7EuO9S", "space_group": "P-1", "property": "refractive index and optical absorption", "method": {"name": "r²SCAN+rVV10 by independent particles, moved to HSE06's gap, without excitons, local fields, phonons or spin–orbit coupling", "program": "dft", "known_error": "We have no test on magnets, and in our tests on 54 other crystals with direct gaps over 1.2 eV, it missed the refractive index measured below the gap by 3% on average."}, "notes": ["Spin–orbit coupling, which is left out, splits a partly filled f shell, and may change the gap and this spectrum markedly.", "The onsets share the error of HSE06's gap. We have no test on trivalent europium, whose empty 4f level may set the gap, and in our tests on three chalcogenides of divalent europium, whose gaps start from 4f levels, HSE06 was 1 to 1.5 eV narrower than the measured gap.", "Coordinates of k are in the reciprocal axes of the conventional cell.", "The remaining notes are on the crystal's structure and ground state.", "r²SCAN puts Eu's filled 4f levels too high, which narrows the gap of a compound of divalent Eu or closes it, and its volume can be 5% too small. It also binds trivalent Eu too weakly, by about 0.6 eV for each Eu atom beyond its usual error, in our test against measurement.", "Beside the open 4f shell of trivalent Ce, Eu or Yb, the gap in r²SCAN+rVV10 usually opens at the 4f levels, and was 4 to 8 times too narrow in our tests on five oxides.", "r²SCAN+rVV10 can choose the wrong magnetic order, or give one to a crystal that really has none."], "caution": "Some of these results are doubtful; see the notes after them.", "structure": {"cell": {"a": 6.029, "b": 9.377, "c": 10.549, "alpha": 98.93, "beta": 95.7, "gamma": 108.76}, "sites": [["Eu", "2i", 0.1623, 0.1683, 0.3947], ["H", "2i", -0.0136, 0.65, 0.3904], ["H", "2i", 0.1265, 0.4736, 0.3867], ["H", "2i", 0.1658, 0.8646, 0.9778], ["H", "2i", 0.195, 0.8101, 0.4268], ["H", "2i", 0.2043, 0.3227, 0.8548], ["H", "2i", 0.3481, 0.3778, 0.0911], ["H", "2i", 0.3971, 0.521, 0.4053], ["C", "2i", 0.2846, 0.9489, 0.2342], ["C", "2i", 0.3018, 0.8218, 0.0137], ["C", "2i", 0.3414, 0.2812, 0.8916], ["C", "2i", 0.3476, 0.1726, 0.6629], ["C", "2i", 0.3857, 0.8553, 0.1466], ["C", "2i", 0.3959, 0.7366, 0.9298], ["C", "2i", 0.4234, 0.3136, 0.0241], ["C", "2i", 0.4367, 0.1974, 0.8053], ["O", "2i", 0.0717, 0.7369, 0.4607], ["O", "2i", 0.1233, 0.5268, 0.7355], ["O", "2i", 0.148, 0.7928, 0.745], ["O", "2i", 0.1422, 0.0076, 0.1873], ["O", "2i", 0.1747, 0.0548, 0.6059], ["O", "2i", 0.2569, 0.4454, 0.4235], ["O", "2i", 0.3465, 0.9709, 0.3568], ["O", "2i", 0.4371, 0.278, 0.6033], ["O", "2i", 0.4804, 0.7112, 0.6925], ["S", "2i", 0.2787, 0.6881, 0.7624]], "relaxed_in": "r²SCAN+rVV10", "starting_structure": "a measured one from the Crystallography Open Database"}, "values": {"refractive_index_at_long_wavelengths": 1.71, "electronic_permittivity": 2.92, "refractive_index_at_589_nm": 1.77, "refractive_index_at_589_nm_by_polarisation": {"at 52° from b": 1.61, "at 33° from a": 1.79, "at 22° from c": 1.89}, "birefringence_at_long_wavelengths": 0.224, "birefringence_at_589_nm": 0.288, "abbe_number": null, "onset_of_direct_absorption_at_1_per_μm_eV": 2.68, "onset_above_band_gap_eV": 0.0, "onset_of_direct_absorption_at_10_per_μm_eV": 2.75, "direct_absorption_at_589_nm_per_μm": 0, "efficiency_of_an_ideal_solar_cell_0.5_μm_thick_by_direct_absorption_percent": 8.8}, "ground_state": {"method": "r²SCAN+rVV10", "program": "dft", "energy_above_hull_meV_per_atom": 137, "magnetic_order": "ferromagnetic", "kind_of_order_is_decided_in_this_method": false}, "notes_on_the_results": {"notes": ["Every transition is moved up by 2.05 eV, which makes the least direct gap 2.68 eV, as in HSE06. That is also its band gap.", "The transition across r²SCAN+rVV10's least direct gap, at a point near k = (0.27, −0.63, 0.39), is forbidden or nearly so: its Kane energy 2|p|²/m is under 0.01 eV. No transition at that point up to 3.0 eV higher has a mean Kane energy of 1 eV. But absorption is strong just above that gap, so the transition across the least direct gap doesn't describe the edge.", "The polarisations' onsets lie close together: their spread, from where one reaches 1 per μm to where all do, is 0.04 eV.", "Up to 10 eV, the mean ε₂, smoothed, has peaks of 0.97 at 2.8 eV, 2.7 at 6.3 eV, 3.6 at 7.0 eV and 1.5 at 8.9 eV.", "The mean index rises by 0.1083 from 656 to 486 nm, for an Abbe number of 7.1, which doesn't count, since the crystal absorbs at or near those wavelengths.", "Sunlight (AM1.5G) offers 4.2 mA/cm² above the band gap of 2.68 eV, of which a film 500 nm thick on a mirror, with no reflection at its front, absorbs 4.0. With only the radiative loss of a perfect absorber with that gap, a film's efficiency would be 8.8%. That is as uncertain as the absorption near the edge.", "The shift exceeds the gap that it corrects, so the strength of the absorption near the edge is uncertain. Where that absorption is strong, the index is uncertain too, even at long wavelengths. In a magnet one shift for all transitions is crude, and those within an ion's own shell, which colour many such crystals, are missing. Local fields would lower the index and the absorption most for light polarised perpendicular to its layers. In our tests on four layered semiconductors, that index less the one within the layers was 0.2 to 0.6 too high, so a large birefringence may be half the real one, and a small one many times too small or of the wrong sign. r²SCAN+rVV10 misplaces the f levels of Eu, so the transitions from or to them are unreliable.", "The remaining notes are on the crystal's structure and ground state.", "Its Eu has a moment of about 6 μB, which marks it as trivalent, or nearly so. The real trivalent ion has no moment in its ground state, since its orbital moment, which is left out here, cancels its spin. r²SCAN+rVV10 also puts its one empty majority-spin 4f level at or just above the Fermi level, which closes any real gap or makes it far too narrow.", "The magnetic order is undecided, since the lowest states are too close to rank with confidence.", "The gap depends on the order: in r²SCAN+rVV10 and on the same k-points, another state, with opposed spins and no net moment, has a gap that is 0.06 eV wider."]}, "run_times": {"this_property": ["HSE06 single point with band energies (52 atoms, 18 k-points, bands at 8 k-points, spin-polarised): 2.1 min on 32 vCPUs (AMD EPYC).", "r²SCAN+rVV10 single point with independent-particle optics, 2 runs (52 atoms, 72 k-points, spin-polarised): 6.2 min (1 k-point for the optics, 87 empty bands) and 60 min (154 empty bands) on 16 vCPUs (AMD EPYC).", "Together these used 19 vCPU-hours."]}}